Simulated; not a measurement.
{"step": "CuO(Me-amd)* → Cu(Me-amd)* + O*", "abbreviations": {"Me-amd": "N,N'-dimethylacetamidinate, C4H9N2"}, "face": "Cu(111)", "about": "Part of a network of reactions for the thermal atomic layer deposition of Cu on itself. The slab was cut from the crystal at rev-vdW-DF2's lattice (a = 3.608 Å), and is 6.2 Å thick, with its lowest 50% of atoms held. In rev-vdW-DF2's tests of this slab with Cl, CO and an adatom, a finer k-mesh than the energies' moved an energy of adsorption by up to 0.02 eV (1.4%), a wider cell (where the site was the same) by 0.03 eV (2.2%), and more held layers by 0.04 eV (3.0%), where the percentages are of those energies' mean size.", "method": "Plane-wave PAW DFT in our DFT code. rev-vdW-DF2 made the structures and vibrations, from starts that learned potentials proposed, and r²SCAN+rVV10, optB88-vdW and RPBE are single points on those structures. optB88-vdW is close kin to rev-vdW-DF2, so their agreement shows little, and RPBE has no dispersion, so it binds large fragments too weakly. A star marks what is adsorbed. Each fragment is alone in its cell on a clean face, where a film that grows is crowded and rough. Energies are electronic, with no zero-point energy unless they say so. The slab is Cu64, with its lowest 32 atoms held, in a cell of 0.90 nm² by 25 Å, with a dipole correction. Its k-mesh is 2×2 shifted for structures and 4×4 shifted for energies, which are extrapolated from a Gaussian smearing of 0.2 eV. Each energy had a search for lower electronic states. rev-vdW-DF2's also tested for a magnet, and the other methods have spin only where it found one. Wavenumbers are with the slab held still, so by the reduced mass the stretch of a bond to one of its atoms is too low, by up to about half where that atom is much the lighter. Reactants and products are each at their lowest found, and apart, from runs that aren't among those timed here. For a metal complex that any cycle doses, a whole silane, H2, O2, O3 and N2O, that is only among the forms in which it lands from the gas. Atoms count as bonded within 1.22 times the sum of their covalent radii plus 0.1 Å, and hollows of different stacking aren't told apart.", "search": "The learned potential PET-MAD began 18 scans and 40 guesses with the bonds half made, and refined the lowest, which it also tried at 24 other places. Another learned potential climbed from 32 copies of the lowest tops. DFT tried 2 of the lowest paths, and a lower one may exist. Moves between sites and conformers are taken to be faster than the step. One calculator jumped between all these structures, which is the likely cause of any warning on its trajectory's energy.", "known_errors": ["Against 15 barriers of small molecules on Ru, Rh, Ir and NiAl, derived from measurements (three are those of functionals that match molecular beams, one of them RPBE), the mean absolute error was 0.41 eV (46% of the mean size) in rev-vdW-DF2, 0.50 (55%) in r²SCAN+rVV10, 0.35 (39%) in optB88-vdW and 0.16 (18%) in RPBE. On average rev-vdW-DF2 put the 7 from the gas 0.56 eV (77%) too low, the 5 splittings on the surface 0.29 eV (31%) too low and the 3 recombinations 0.28 eV (22%) too high. In rev-vdW-DF2, 29 differences between them of over 0.2 eV (0.87 on average) were 58% off, and 86% had the right sign. So rev-vdW-DF2 missed our pass mark (0.2 eV and 25%, with differences under 50% off and 85% right in sign). RPBE met it. Trends between faces are barely tested. No measured case had a halogen, a precursor or a large ligand, or was on Mo or a silicide.", "In all 26 whole reactions that were checked against tabulated enthalpies (of metal halides, carbonyls and RuO₄), all four methods put the way from the gaseous precursor to the film too far uphill, by a mean 1.6 to 1.9 eV a molecule (47% to 57% of the mean size). Their spread doesn't show this error, and how it's shared among the steps is unknown.", "A random 162 steps were searched again on PET-MAD alone, about three times as hard and from another seed. In rev-vdW-DF2 its top was over 0.1 eV lower (about 14% of a typical barrier) in 24, and that much higher in 11. Only 10 of the lower ones were converged saddles that lead to the products, and those were at most 0.5 eV lower.", "As a test of the program alone, VASP made r²SCAN+rVV10 single points on the same structures for 1099 steps of smaller fragments without spin. Its barriers differed from our DFT code's by a mean 0.004 eV (0.6% of their mean size), and by at most 0.03."], "outcome": "The top is a saddle that was converged on DFT's forces, with a negative curvature along its mode. DFT relaxations from its two sides gave the structures before and after it. Those could stop at 0.05 eV/Å, so either may be a shelf and no true minimum.", "top_above_the_reactants_eV": {"rev-vdW-DF2": 0.76, "r²SCAN+rVV10": 0.84, "optB88-vdW": 0.76, "RPBE": 0.75, "range": "0.09 eV, 12% of their mean size (0.08 eV without RPBE)"}, "reaction_energy_eV": {"rev-vdW-DF2": 0.56, "r²SCAN+rVV10": 0.59, "optB88-vdW": 0.57, "RPBE": 0.58, "range": "0.03 eV, 5% of their mean size (0.03 eV without RPBE)", "signs": "agree"}, "rates": {"about": "By transition-state theory, at kT/h over the highest in free energy of the top and the two sides, with no tunnelling, diffusion or count of equivalent paths. Where two fragments meet, a constant is per site, and is to be multiplied by both coverages. The adsorbate's atoms vibrate harmonically on a rigid slab, with imaginary modes and those under 50 cm⁻¹ raised to that, which understates the entropy of what is loosely bound.", "°C": [200, 300, 400], "forward": {"rev-vdW-DF2_zero_point_change_to_the_top_eV": -0.02, "rev-vdW-DF2_prefactor_over_the_top_at_300_°C_per_s": "3.2e+12", "log10_rate_constant_per_s": {"rev-vdW-DF2": [4.6, 6.0, 7.0], "r²SCAN+rVV10": [3.8, 5.3, 6.4], "optB88-vdW": [4.6, 6.0, 7.0], "RPBE": [4.7, 6.1, 7.1], "range": [0.9, 0.8, 0.7], "range_without_RPBE": [0.8, 0.7, 0.6]}}, "backward": {"rev-vdW-DF2_zero_point_change_to_the_top_eV": -0.02, "rev-vdW-DF2_prefactor_over_the_top_at_300_°C_per_s": "5.0e+12", "log10_rate_constant_per_s": {"rev-vdW-DF2": [10.8, 11.1, 11.4], "r²SCAN+rVV10": [10.3, 10.7, 11.1], "optB88-vdW": [10.9, 11.2, 11.5], "RPBE": [11.1, 11.4, 11.6], "range": [0.8, 0.7, 0.5], "range_without_RPBE": [0.6, 0.5, 0.4]}}}, "in_rev-vdW-DF2": {"apart": {"CuO(Me-amd)*": "Cu to 3 Cu; N to 1 Cu; O to 3 Cu", "Cu(Me-amd)*": "Cu to 4 Cu; N to 1 Cu (×2)", "O*": "O to 3 Cu"}, "along_the_path": {"before": {"eV_against_the_top_on_the_structures_mesh": -0.59, "parting_Cu1–O17_Å": 1.85, "bonded": "Cu to 3 Cu; N to 1 Cu (×2); O to 3 Cu"}, "top": {"eV_against_the_top_on_the_structures_mesh": 0.0, "parting_Cu1–O17_Å": 2.57, "bonded": "Cu to 3 Cu; N to 1 Cu (×2); O to 3 Cu"}, "after": {"eV_against_the_top_on_the_structures_mesh": -0.12, "parting_Cu1–O17_Å": 3.45, "bonded": "Cu to 4 Cu; N to 1 Cu (×2); O to 3 Cu"}}, "at_the_top": {"bonds_to_the_slab_Å": {"Cu1–Cu(s)": [2.34, 2.46, 2.46], "N6–Cu(s)": [2.02], "N12–Cu(s)": [2.17], "O17–Cu(s)": [1.91, 1.92, 2.0]}, "own_bonds_Å": {"C2–N6": 1.47, "N6–C7": 1.31, "C7–C8": 1.51, "Cu1–N12": 2.0, "C7–N12": 1.39, "N12–C13": 1.48}, "bader_charge_e": -1.03, "bader_charges_e": {"Cu1": 0.38, "C2": 0.32, "N6": -1.12, "C7": 0.98, "C8": 0.01, "N12": -1.05, "C13": 0.3, "O17": -0.98}, "work_function_eV": {"clean": 5.02, "with_it": 3.6}, "d_band_centre_of_the_bonded_atoms_when_clean_eV": -2.44, "largest_move_of_a_slab_atom_Å": 0.24, "wavenumbers_cm-1": "70i 35 55 83 107 118 142 165 176 188 201 222 246 263 329 352 370 416 419 511 544 599 789 934 997 1010 1069 1089 1094 1105 1123 1283 1348 1376 1398 1408 1414 1429 1434 1445 1455 1527 2891 2897 2946 2952 2959 2967 2977 3011 3079", "structure_Å": "Cu1 0.00 0.00 1.77; C2 4.16 1.62 2.93; H3 4.59 2.32 2.20; H4 5.01 1.11 3.43; H5 3.61 2.22 3.67; N6 3.29 0.68 2.22; C7 2.57 -0.17 2.92; C8 2.73 -0.31 4.42; H9 1.75 -0.35 4.92; H10 3.31 0.51 4.86; H11 3.25 -1.25 4.64; N12 1.66 -0.99 2.29; C13 1.27 -2.21 3.04; H14 0.76 -2.00 3.99; H15 2.15 -2.85 3.23; H16 0.57 -2.79 2.41; O17 -1.50 2.03 1.29; Cu(s) -0.42 -1.57 -0.08; Cu(s) -1.67 0.59 0.06; Cu(s) 0.97 0.77 -0.22; Cu(s) 3.45 0.71 0.21; Cu(s) 2.10 -1.48 0.23; Cu(s) -2.91 2.89 0.16; Cu(s) -0.29 2.95 0.11"}}, "run_times": ["a search for a fragment's poses with the learned potential PET-MAD (81 atoms): 1,327 s on 16 vCPUs (Intel Xeon).", "a search for a step's saddles with the learned potential PET-MAD (81 atoms): 1,633 s on 16 vCPUs (AMD EPYC).", "rev-vdW-DF2 search for a saddle and its ends in our DFT code, with the learned potential PET-MAD choosing the steps (81 atoms): 538 s on 16 vCPUs (AMD EPYC).", "rev-vdW-DF2 relaxation of a slab in our DFT code (64 atoms): 33 s on 16 vCPUs (AMD EPYC).", "rev-vdW-DF2 single point on a slab in our DFT code, with a search for lower electronic states, 3 runs (64 to 81 atoms): 22 to 498 s each on 16 vCPUs (AMD EPYC).", "r²SCAN+rVV10 single point on a slab in our DFT code, with a search for lower electronic states, 2 runs (64 to 81 atoms): 210 to 288 s each on 16 vCPUs (AMD EPYC, Intel Xeon).", "optB88-vdW single point on a slab in our DFT code, with a search for lower electronic states, 2 runs (64 to 81 atoms): 69 to 73 s each on 16 vCPUs (Intel Xeon).", "RPBE single point on a slab in our DFT code, with a search for lower electronic states, 2 runs (64 to 81 atoms): 50 to 51 s each on 16 vCPUs (AMD EPYC).", "searches for saddles and their ends with a learned potential, and not DFT (81 atoms): 30 s on one shared H100.", "rev-vdW-DF2 force constants of an adsorbate by finite differences in our DFT code, 3 runs (81 atoms): 615 to 1,408 s each on 16 vCPUs (AMD EPYC, Intel Xeon)."]}